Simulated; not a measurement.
{"formula": "C16H16BClFeO3", "space_group": "P-1", "property": "spin–orbit splittings at the band edges", "method": {"name": "r²SCAN with spin–orbit coupling", "program": "dft", "known_error": "In our tests on 11 semiconductors with no atom heavier than tellurium, r²SCAN's split-off energies were typically 5% under the measured ones (in Carrier and Wei, arXiv:cond-mat/0403409), while its gaps are usually too narrow, and its spin splittings have had only one test against measurement (Sakano et al., arXiv:1205.3005)."}, "notes": ["The bands, and so the gap, were made self-consistent with spin–orbit coupling, with no atom moved.", "The crystal has an inversion, which with time reversal keeps every level twofold, so no band's spins are split.", "Coordinates of k are in the reciprocal axes of the conventional cell.", "The remaining notes are on the crystal's structure and ground state.", "In a crystal of molecules, the gap in r²SCAN+rVV10 was typically 35 to 45% narrower than by G₀W₀ in our tests."], "structure": {"cell": {"a": 7.696, "b": 7.986, "c": 13.234, "alpha": 81.19, "beta": 80.35, "gamma": 75.09}, "sites": [["Fe", "2i", 0.2314, 0.4749, 0.1764], ["H", "2i", 0.0054, 0.8873, 0.9221], ["H", "2i", 0.0053, 0.7743, 0.5499], ["H", "2i", 0.052, 0.7639, 0.2876], ["H", "2i", 0.1961, 0.9547, 0.9452], ["H", "2i", 0.1701, 0.844, 0.4554], ["H", "2i", 0.2158, 0.7375, 0.9226], ["H", "2i", 0.161, 0.4514, 0.397], ["H", "2i", 0.2304, 0.6474, 0.5376], ["H", "2i", 0.3135, 0.1331, 0.8056], ["H", "2i", 0.3066, 0.0553, 0.4933], ["H", "2i", 0.3145, 0.3845, 0.6396], ["H", "2i", 0.322, 0.8081, 0.1348], ["H", "2i", 0.4177, 0.2922, 0.5239], ["H", "2i", 0.4055, 0.4781, 0.8519], ["H", "2i", 0.4678, 0.754, 0.3664], ["H", "2i", 0.5057, 0.7022, 0.6923], ["B", "2i", 0.1096, 0.288, 0.2365], ["C", "2i", 0.0435, 0.5701, 0.1145], ["C", "2i", 0.1514, 0.8741, 0.9003], ["C", "2i", 0.1527, 0.8387, 0.7149], ["C", "2i", 0.1473, 0.7813, 0.5339], ["C", "2i", 0.1963, 0.926, 0.7872], ["C", "2i", 0.1924, 0.8809, 0.6091], ["C", "2i", 0.1811, 0.6719, 0.2728], ["C", "2i", 0.2379, 0.5058, 0.3297], ["C", "2i", 0.2792, 0.0633, 0.7504], ["C", "2i", 0.2753, 0.0198, 0.5757], ["C", "2i", 0.3174, 0.1137, 0.6449], ["C", "2i", 0.3239, 0.6959, 0.1918], ["C", "2i", 0.3433, 0.3354, 0.0853], ["C", "2i", 0.3998, 0.267, 0.608], ["C", "2i", 0.4151, 0.4261, 0.2839], ["C", "2i", 0.4674, 0.5446, 0.1989], ["O", "2i", 0.0723, 0.6999, 0.7518], ["O", "2i", 0.0858, 0.3658, 0.9234], ["O", "2i", 0.4212, 0.238, 0.0279], ["Cl", "2i", 0.2467, 0.0773, 0.2825]], "relaxed_in": "r²SCAN+rVV10", "starting_structure": "a measured one from the Crystallography Open Database"}, "values": {"r²SCAN_gap_without_the_coupling_eV": 3.82, "r²SCAN_gap_with_the_coupling_eV": 3.82, "valence_top_at": "near k = (0.33, 0.5, 0.33)", "conduction_bottom_at": "zone-boundary point k = (0.5, 0.5, 0)", "valence_spin_splitting_meV": 0, "valence_spin_splitting_coefficient_α_eV_Å": 0, "conduction_spin_splitting_meV": 0, "conduction_spin_splitting_coefficient_α_eV_Å": 0}, "ground_state": {"method": "r²SCAN+rVV10", "program": "dft", "energy_above_hull_meV_per_atom": 223, "magnetic_order": "none"}, "notes_on_the_results": {"notes": ["Without the coupling, neither edge is a threefold level that lies clear of the other bands, so no split-off energy is given.", "The remaining notes are on the crystal's structure and ground state.", "Its volume ends 7% smaller than in the measured structure from which it began. The calculation leaves out thermal and zero-point expansion."]}, "run_times": {"this_property": ["r²SCAN single point, 2 runs (76 atoms): 17 s (60 k-points) and 25 s (18 k-points) on 16 vCPUs.", "r²SCAN single point with band energies, 2 runs (76 atoms, 18 k-points): 25 s (bands at 31 k-points) and 70 s (bands at 96 k-points) on 16 vCPUs.", "r²SCAN+SOC single point with band energies (76 atoms, 18 k-points, with a search for the band edges over many further k-points): 24 s on 16 vCPUs (AMD EPYC).", "Together these used 43 vCPU-minutes."]}}